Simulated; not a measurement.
{"formula": "Ba4Zr3O10", "space_group": "I4/mmm", "property": "point defect", "of": {"defect": "La on Ba's site", "site": ["Ba", "4e", 0, 0, 0.2963]}, "method": {"name": "r²SCAN supercell at one k-point, searched from several starting structures in PBEsol, relaxed in VASP, given its energies by single points in our DFT code, corrected for its size, and set against HSE06's band edges", "program": "VASP 6.6.1 for the supercells' structures, with our DFT code for their energies, our DFT code for the band edges and the permittivity, and pydefect 0.10.1 for the correction", "known_error": "Twenty donors' levels were 0.15 eV from measured ones on average, but the seven deeper than 0.1 eV were 0.4 off and the worst 1.4; formation energies were 0.5 eV off for Schottky and Frenkel pairs, nearly all in halides, and a like calculation of neutral oxygen vacancies was 0.8 eV off. All those tests but the oxygen vacancies' had VASP's energies for the supercells, and not our DFT code's. The cells weren't relaxed again in our DFT code, which would usually change the energies only slightly."}, "notes": ["Charges from +1 to −1 were calculated, in a supercell of 85 atoms whose images lie 9.4 Å apart. There, at one mean-value k-point, away from Γ, VASP relaxed eleven defect structures with PBEsol, and then, with r²SCAN, the best at each charge that the defect held. A relaxation stops, often at its first step in the second functional, once it is predicted to gain under 4 meV more in the first or 8 meV in the second, and that gain is counted. One that runs out of steps may have up to 50 meV left. The size correction (after Kumagai and Oba) uses a static permittivity of 28 to 47 by axis. Of two sites it is on the one that is lowest at a charge of +1, by 0.44 eV in PBEsol. Its other charges were started only there, and on another site its levels may differ.", "The remaining notes are on the crystal's structure and ground state.", "The gap in r²SCAN is typically 20 to 30% too narrow, by our tests."], "caution": "Some of these results are doubtful; see the notes after them.", "structure": {"cell": {"a": 4.204, "c": 30.258}, "sites": [["Ba", "4e", 0, 0, 0.2963], ["Ba", "4e", 0, 0, 0.4311], ["Zr", "2a", 0, 0, 0], ["Zr", "4e", 0, 0, 0.1399], ["O", "4c", 0, 0.5, 0], ["O", "4e", 0, 0, 0.0695], ["O", "4e", 0, 0, 0.2089], ["O", "8g", 0, 0.5, 0.139]], "relaxed_in": "r²SCAN", "starting_structure": "a calculated one from the Alexandria database"}, "values": {"host_band_gap_eV": 4.69, "stable_charges": [1, 0], "further_charges_may_be_stable": true, "transition_levels": [{"charges": "+1/0", "above_valence_band_eV": 4.68, "below_conduction_band_eV": 0.0, "kind": "shallow donor"}], "formation_energy_with_fermi_level_at_valence_band_top_eV": {"+1": -3.55, "0": 1.13}, "formation_energy_with_fermi_level_in_mid_gap_eV": -1.21, "growth_for_these_energies": {"favours_the_defect": "most", "chemical_potentials_from_elements_at_0_K_eV": {"La": -0.63, "Ba": 0.0}, "in_equilibrium_with": ["elemental Ba", "solid BaZrO₃ from the Materials Project", "solid La₂O₃ from the Materials Project"]}}, "ground_state": {"method": "r²SCAN", "program": "our DFT code", "energy_above_hull_meV_per_atom": 0, "magnetic_order": "none"}, "notes_on_the_results": {"notes": ["Aligned by the mean electrostatic potential, HSE06's valence-band top lies 0.72 eV below r²SCAN's, and its conduction-band bottom 0.28 eV above r²SCAN's, whose gap is 3.69 eV with the supercell's settings. Unless it is said below, a deep level stays put while those edges move, so its depth changes by that edge's shift.", "The formation energies and levels are from single points in our DFT code with r²SCAN, at the same k-point, on the structures that VASP relaxed: the perfect cell's and the defect's at a charge of +1. The elements' energies are our DFT code's too, as the chemical potentials are. The structures, the spins, the orbitals that decide which states count and the band masses are VASP's. So are r²SCAN's own gap and band edges above.", "The level (+1/0) is shallow: no deeper state of its electron was found by a search that began in PBEsol, and a hydrogen-like model with a calculated band mass of 0.55 free-electron masses binds it by under 0.01 eV.", "At a charge of +1, it has 9 O at 2.48 to 2.96 Å, where Ba had 9 O at 2.64 to 2.98 Å.", "Where La has a partly filled d or f shell, its levels are less sure, since r²SCAN misplaces such a shell. At a charge of −1 the extra electrons spread widely from each of the search's usual starting structures that settled in PBEsol, whose conduction band lies too low. So four distorted starting structures were relaxed again at a k-point where that band lies 0.33 eV higher. None gave a settled structure with those electrons localised in the gap. A DX centre isn't ruled out.", "O₂ is taken as no richer than at 1000 K and 1 bar, and all else is at 0 K. With the Fermi level less than 3.55 eV above the valence-band top its energy is below zero, so it would form until it had pushed the Fermi level back.", "Only the nearest neighbours are listed, so longer bonds may be left out. HSE06 often makes so wide a gap too narrow, by a few tenths of an eV or, in the widest, by over 2 eV, so levels may lie further from one edge or both than is given, and one just inside the true gap may be missed. The edges' error also passes into the formation energies of charged states, and of those with a shallow or localised carrier."]}, "run_times": {"this_property": ["Our DFT code, r²SCAN single point, 3 runs: from 16 s (17 atoms, 49 k-points) to 1.7 min (85 atoms, 1 k-point, charged cell) on 4 vCPUs (Intel Xeon), summing to 2.4 min.", "Our DFT code, HSE06 single point with band energies (17 atoms, 25 k-points, bands at 3 k-points): 31 s on 16 vCPUs (AMD EPYC).", "Our DFT code, r²SCAN single point with band energies (17 atoms, 81 k-points, bands at 4 k-points): 5 s on 16 vCPUs (AMD EPYC).", "Our DFT code, r²SCAN DFPT Γ-point phonons, permittivity and Born charges with their ground state (17 atoms, 49 k-points, further k-points of its own for the field's response): 30 s on 16 vCPUs (AMD EPYC).", "pydefect, finite-size charge corrections, 12 runs: 2 to 6 s each on 4 vCPUs (AMD EPYC), summing to 35 s.", "Its runs, timed or not, include those on the perfect crystal, and any on an element, but not those behind its hull of competing phases."]}}